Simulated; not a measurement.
{"series": "Wet etching of SiF₃–SiH₂PH₂, with 3 further water molecules", "what_changes": "the etchant", "about": "These values are gathered from the members' own records, and the series may have further members that aren't given here. A pair of members is compared in the methods that have both. The methods disagree on it if two put it in opposite orders, each by more than any stated margin, and it's otherwise too close to tell if one is within that margin. Signs are counted likewise. A percentage is null where the mean size is within the margin. Agreement between methods doesn't show that they're right.", "quantities": [{"quantity": "the free-energy barrier at 25 °C, in kJ/mol, as the largest rise from the separate reactants, their complex or an intermediate", "methods_and_checks": ["Each cluster is a free molecule, whose name gives the bond that breaks after a dash, or as atoms 1 and 2 of its SMILES, and one step's rate isn't a film's etch rate. The functionals' values are def2-TZVPD single points by PySCF 2.15.1, in SMD water unless another continuum is named, on B3LYP-D4's structures, which a learned potential proposed, and with B3LYP-D4's vibrations. Any CCSD(T) is Psi4 1.11's DLPNO, with MP2's correction to the basis limit and ωB97M-V's solvation. The separate reactants are the cluster alone, and the etchant with its waters, each at 1 mol/L but for water, which is pure. Every method's barrier is along the path whose top is the lowest found by ωB97M-V, though it may start from a minimum beside that path, and every method's highest free energy is on that same path, which needn't be the lowest by the other methods. These calculations missed their check against measurements. ωB97M-V's barriers are 13 kJ/mol (17%) off on average for molecules in water, and order 49 of 53 clearly different pairs rightly, but its differences are about as far off as the measured ones are large. Against films' etch rates it's 27 kJ/mol (30%) off for Si, Ge and their compounds, and 44 (54%) too low for metals' oxides. It orders only 24 of 35 clear pairs of films rightly, and wrongly makes nitride faster than silica in dilute HF, and Ge slower than Si in H₂O₂.", {"for": ["OH⁻"], "about": "Water's own path also runs in such a bath, so a barrier above water's doesn't mean that this etchant slows the step."}, {"for": ["H₂O₂, as an oxidant", "HO₂⁻, as an oxidant", "peracetic acid, as an oxidant"], "about": "In our oxidations by peroxides, ωB97M-V is on average 14 kJ/mol (about 12% of the barrier) above CCSD(T) at 100 highest saddles whose O–O is over 1.7 Å, by up to 49, but on average level with it at 292 shorter ones. So a barrier with a long O–O is probably too high, and its choice between two mechanisms with unlike O–O lengths is unreliable."}, {"for": ["H₂O₂, as an oxidant", "HO₂⁻, as an oxidant", "peracetic acid, as an oxidant"], "about": "The products' complex is the lowest oxidised form that was found, which may lie further steps beyond the last saddle."}], "members": [{"member": "water", "note": "Associative.", "ωB97M-V": 90.4, "PBE0-D3(BJ)": 86.8, "r²SCAN-D4": 81.8, "LC-ωPBE-D3(BJ)": 103.4, "CCSD(T)": 100.6, "ωB97M-V in C-PCM": 101.6}, {"member": "OH⁻", "note": "Associative.", "ωB97M-V": 68.5, "PBE0-D3(BJ)": 67.3, "r²SCAN-D4": 64.9, "LC-ωPBE-D3(BJ)": 85.5, "CCSD(T)": 70.1, "ωB97M-V in C-PCM": 63.6}, {"member": "HF", "note": "Associative.", "ωB97M-V": 104.8, "PBE0-D3(BJ)": 111.3, "r²SCAN-D4": 93.1, "LC-ωPBE-D3(BJ)": 120.1, "CCSD(T)": 119.8, "ωB97M-V in C-PCM": 124.9}, {"member": "F⁻", "note": "Associative.", "ωB97M-V": 67.5, "PBE0-D3(BJ)": 67.4, "r²SCAN-D4": 61.3, "LC-ωPBE-D3(BJ)": 84.9, "CCSD(T)": 73.1, "ωB97M-V in C-PCM": 67.3}, {"member": "HF₂⁻", "note": "Associative.", "ωB97M-V": 54.8, "PBE0-D3(BJ)": 58.4, "r²SCAN-D4": 48.8, "LC-ωPBE-D3(BJ)": 74.3, "CCSD(T)": 60.4, "ωB97M-V in C-PCM": 59.5}, {"member": "H₂O₂, as an oxidant", "note": "Oxidation in several steps.", "ωB97M-V": 60.4, "PBE0-D3(BJ)": 41.9, "r²SCAN-D4": 31.6, "LC-ωPBE-D3(BJ)": 74.6, "CCSD(T)": 60.4, "ωB97M-V in C-PCM": 66.7}, {"member": "HO₂⁻, as an oxidant", "note": "Oxidation in several steps.", "ωB97M-V": 36.7, "PBE0-D3(BJ)": 35.0, "r²SCAN-D4": 28.9, "LC-ωPBE-D3(BJ)": 51.2, "CCSD(T)": 34.1, "ωB97M-V in C-PCM": 39.2}, {"member": "peracetic acid, as an oxidant", "note": "Oxidation in several steps.", "ωB97M-V": 52.9, "PBE0-D3(BJ)": 34.1, "r²SCAN-D4": 26.2, "LC-ωPBE-D3(BJ)": 66.9, "ωB97M-V in C-PCM": 69.1}], "agreement": {"margin": 4.0, "all methods": {"on_each_member's_sign": {"agree": 8, "disagree": 0}, "on_each_pair's_order": {"agree": 18, "disagree": 3, "too_close_to_tell": 7}}, "PBE0-D3(BJ) against ωB97M-V": {"on_each_member's_sign": {"agree": 8, "disagree": 0}, "on_each_pair's_order": {"agree": 24, "disagree": 1, "too_close_to_tell": 3}, "mean_difference": -4.23, "mean_absolute_difference_as_percent_of_the_mean_size": 10.1, "mean_absolute_difference_in_changes_between_members_as_percent_of_their_mean_size": 41.9}, "r²SCAN-D4 against ωB97M-V": {"on_each_member's_sign": {"agree": 8, "disagree": 0}, "on_each_pair's_order": {"agree": 23, "disagree": 1, "too_close_to_tell": 4}, "mean_difference": -12.4, "mean_absolute_difference_as_percent_of_the_mean_size": 18.5, "mean_absolute_difference_in_changes_between_members_as_percent_of_their_mean_size": 41.7}, "LC-ωPBE-D3(BJ) against ωB97M-V": {"on_each_member's_sign": {"agree": 8, "disagree": 0}, "on_each_pair's_order": {"agree": 25, "disagree": 0, "too_close_to_tell": 3}, "mean_difference": 15.6, "mean_absolute_difference_as_percent_of_the_mean_size": 23.3, "mean_absolute_difference_in_changes_between_members_as_percent_of_their_mean_size": 10.1}, "ωB97M-V in C-PCM against ωB97M-V": {"on_each_member's_sign": {"agree": 8, "disagree": 0}, "on_each_pair's_order": {"agree": 21, "disagree": 1, "too_close_to_tell": 6}, "mean_difference": 6.99, "mean_absolute_difference_as_percent_of_the_mean_size": 12.3, "mean_absolute_difference_in_changes_between_members_as_percent_of_their_mean_size": 40.0}, "CCSD(T) against ωB97M-V": {"on_each_member's_sign": {"agree": 7, "disagree": 0}, "on_each_pair's_order": {"agree": 19, "disagree": 0, "too_close_to_tell": 2}, "mean_difference": 5.06, "mean_absolute_difference_as_percent_of_the_mean_size": 8.4, "mean_absolute_difference_in_changes_between_members_as_percent_of_their_mean_size": 27.2}}}, {"quantity": "the path's highest free energy above the separate reactants at 25 °C, in kJ/mol", "methods_and_checks": ["Each cluster is a free molecule, whose name gives the bond that breaks after a dash, or as atoms 1 and 2 of its SMILES, and one step's rate isn't a film's etch rate. The functionals' values are def2-TZVPD single points by PySCF 2.15.1, in SMD water unless another continuum is named, on B3LYP-D4's structures, which a learned potential proposed, and with B3LYP-D4's vibrations. Any CCSD(T) is Psi4 1.11's DLPNO, with MP2's correction to the basis limit and ωB97M-V's solvation. The separate reactants are the cluster alone, and the etchant with its waters, each at 1 mol/L but for water, which is pure. Every method's barrier is along the path whose top is the lowest found by ωB97M-V, though it may start from a minimum beside that path, and every method's highest free energy is on that same path, which needn't be the lowest by the other methods. These calculations missed their check against measurements. ωB97M-V's barriers are 13 kJ/mol (17%) off on average for molecules in water, and order 49 of 53 clearly different pairs rightly, but its differences are about as far off as the measured ones are large. Against films' etch rates it's 27 kJ/mol (30%) off for Si, Ge and their compounds, and 44 (54%) too low for metals' oxides. It orders only 24 of 35 clear pairs of films rightly, and wrongly makes nitride faster than silica in dilute HF, and Ge slower than Si in H₂O₂.", {"for": ["OH⁻"], "about": "Water's own path also runs in such a bath, so a barrier above water's doesn't mean that this etchant slows the step."}, {"for": ["H₂O₂, as an oxidant", "HO₂⁻, as an oxidant", "peracetic acid, as an oxidant"], "about": "In our oxidations by peroxides, ωB97M-V is on average 14 kJ/mol (about 12% of the barrier) above CCSD(T) at 100 highest saddles whose O–O is over 1.7 Å, by up to 49, but on average level with it at 292 shorter ones. So a barrier with a long O–O is probably too high, and its choice between two mechanisms with unlike O–O lengths is unreliable."}, {"for": ["H₂O₂, as an oxidant", "HO₂⁻, as an oxidant", "peracetic acid, as an oxidant"], "about": "The products' complex is the lowest oxidised form that was found, which may lie further steps beyond the last saddle."}], "members": [{"member": "water", "ωB97M-V": 90.4, "PBE0-D3(BJ)": 86.8, "r²SCAN-D4": 81.8, "LC-ωPBE-D3(BJ)": 103.4, "CCSD(T)": 100.6, "ωB97M-V in C-PCM": 101.6}, {"member": "OH⁻", "ωB97M-V": 39.3, "PBE0-D3(BJ)": 44.8, "r²SCAN-D4": 36.3, "LC-ωPBE-D3(BJ)": 44.2, "CCSD(T)": 47.5, "ωB97M-V in C-PCM": 41.5}, {"member": "HF", "ωB97M-V": 104.8, "PBE0-D3(BJ)": 111.3, "r²SCAN-D4": 93.1, "LC-ωPBE-D3(BJ)": 120.1, "CCSD(T)": 119.8, "ωB97M-V in C-PCM": 124.9}, {"member": "F⁻", "ωB97M-V": 44.0, "PBE0-D3(BJ)": 52.2, "r²SCAN-D4": 37.5, "LC-ωPBE-D3(BJ)": 67.9, "CCSD(T)": 54.4, "ωB97M-V in C-PCM": 40.5}, {"member": "HF₂⁻", "ωB97M-V": 47.1, "PBE0-D3(BJ)": 51.7, "r²SCAN-D4": 34.8, "LC-ωPBE-D3(BJ)": 70.1, "CCSD(T)": 60.4, "ωB97M-V in C-PCM": 50.8}, {"member": "H₂O₂, as an oxidant", "ωB97M-V": 60.4, "PBE0-D3(BJ)": 41.9, "r²SCAN-D4": 31.6, "LC-ωPBE-D3(BJ)": 74.6, "CCSD(T)": 60.4, "ωB97M-V in C-PCM": 66.7}, {"member": "HO₂⁻, as an oxidant", "ωB97M-V": 31.3, "PBE0-D3(BJ)": 35.0, "r²SCAN-D4": 28.9, "LC-ωPBE-D3(BJ)": 34.5, "CCSD(T)": 34.1, "ωB97M-V in C-PCM": 38.3}, {"member": "peracetic acid, as an oxidant", "ωB97M-V": 52.9, "PBE0-D3(BJ)": 34.1, "r²SCAN-D4": 26.2, "LC-ωPBE-D3(BJ)": 66.9, "ωB97M-V in C-PCM": 69.1}], "agreement": {"margin": 4.0, "all methods": {"on_each_member's_sign": {"agree": 8, "disagree": 0}, "on_each_pair's_order": {"agree": 14, "disagree": 6, "too_close_to_tell": 8}}, "PBE0-D3(BJ) against ωB97M-V": {"on_each_member's_sign": {"agree": 8, "disagree": 0}, "on_each_pair's_order": {"agree": 20, "disagree": 5, "too_close_to_tell": 3}, "mean_difference": -1.55, "mean_absolute_difference_as_percent_of_the_mean_size": 14.8, "mean_absolute_difference_in_changes_between_members_as_percent_of_their_mean_size": 41.5}, "r²SCAN-D4 against ωB97M-V": {"on_each_member's_sign": {"agree": 8, "disagree": 0}, "on_each_pair's_order": {"agree": 17, "disagree": 5, "too_close_to_tell": 6}, "mean_difference": -12.5, "mean_absolute_difference_as_percent_of_the_mean_size": 21.3, "mean_absolute_difference_in_changes_between_members_as_percent_of_their_mean_size": 39.2}, "LC-ωPBE-D3(BJ) against ωB97M-V": {"on_each_member's_sign": {"agree": 8, "disagree": 0}, "on_each_pair's_order": {"agree": 25, "disagree": 0, "too_close_to_tell": 3}, "mean_difference": 13.9, "mean_absolute_difference_as_percent_of_the_mean_size": 23.7, "mean_absolute_difference_in_changes_between_members_as_percent_of_their_mean_size": 29.4}, "ωB97M-V in C-PCM against ωB97M-V": {"on_each_member's_sign": {"agree": 8, "disagree": 0}, "on_each_pair's_order": {"agree": 23, "disagree": 0, "too_close_to_tell": 5}, "mean_difference": 7.9, "mean_absolute_difference_as_percent_of_the_mean_size": 14.9, "mean_absolute_difference_in_changes_between_members_as_percent_of_their_mean_size": 31.3}, "CCSD(T) against ωB97M-V": {"on_each_member's_sign": {"agree": 7, "disagree": 0}, "on_each_pair's_order": {"agree": 19, "disagree": 0, "too_close_to_tell": 2}, "mean_difference": 8.56, "mean_absolute_difference_as_percent_of_the_mean_size": 14.4, "mean_absolute_difference_in_changes_between_members_as_percent_of_their_mean_size": 20.1}}}, {"quantity": "the free energy of the whole reaction with the neutral reagent, between separate molecules with no explicit water at 25 °C, in kJ/mol", "methods_and_checks": ["Each cluster is a free molecule, whose name gives the bond that breaks after a dash, or as atoms 1 and 2 of its SMILES, and one step's rate isn't a film's etch rate. The functionals' values are def2-TZVPD single points by PySCF 2.15.1, in SMD water unless another continuum is named, on B3LYP-D4's structures, which a learned potential proposed, and with B3LYP-D4's vibrations. Any CCSD(T) is Psi4 1.11's DLPNO, with MP2's correction to the basis limit and ωB97M-V's solvation. The separate reactants are the cluster alone, and the etchant with its waters, each at 1 mol/L but for water, which is pure.", "Against eight measured equilibria, ωB97M-V's net reactions are 28 kJ/mol (109%) too favourable for the four in which HF replaces a borate's OH, and 6 (47%) off on average for the rest.", {"for": ["HF"], "about": "Against the NBS tables (Wagman et al., J. Phys. Chem. Ref. Data 11, Suppl. 2, 1982), ωB97M-V in SMD hydrates a lone HF 14 kJ/mol (43%) too weakly, and a water 4 kJ/mol (16%) too strongly, which by itself makes the side with HF too high."}], "members": [{"member": "water", "ωB97M-V": -118.3, "PBE0-D3(BJ)": -100.6, "r²SCAN-D4": -116.1, "LC-ωPBE-D3(BJ)": -105.0, "CCSD(T)": -118.1, "ωB97M-V in C-PCM": -123.5}, {"member": "HF", "ωB97M-V": -130.0, "PBE0-D3(BJ)": -111.3, "r²SCAN-D4": -130.8, "LC-ωPBE-D3(BJ)": -114.5, "CCSD(T)": -132.4, "ωB97M-V in C-PCM": -132.8}, {"member": "H₂O₂, as an oxidant", "ωB97M-V": -536.4, "PBE0-D3(BJ)": -512.5, "r²SCAN-D4": -528.7, "LC-ωPBE-D3(BJ)": -526.0, "CCSD(T)": -549.3, "ωB97M-V in C-PCM": -538.8}, {"member": "peracetic acid, as an oxidant", "ωB97M-V": -539.7, "PBE0-D3(BJ)": -513.5, "r²SCAN-D4": -522.6, "LC-ωPBE-D3(BJ)": -530.4, "CCSD(T)": -549.9, "ωB97M-V in C-PCM": -540.2}], "agreement": {"margin": 4.0, "all methods": {"on_each_member's_sign": {"agree": 4, "disagree": 0}, "on_each_pair's_order": {"agree": 5, "disagree": 1}}, "PBE0-D3(BJ) against ωB97M-V": {"on_each_member's_sign": {"agree": 4, "disagree": 0}, "on_each_pair's_order": {"agree": 5, "disagree": 0, "too_close_to_tell": 1}, "mean_difference": 21.6, "mean_absolute_difference_as_percent_of_the_mean_size": 6.5, "mean_absolute_difference_in_changes_between_members_as_percent_of_their_mean_size": 1.8}, "r²SCAN-D4 against ωB97M-V": {"on_each_member's_sign": {"agree": 4, "disagree": 0}, "on_each_pair's_order": {"agree": 5, "disagree": 0, "too_close_to_tell": 1}, "mean_difference": 6.55, "mean_absolute_difference_as_percent_of_the_mean_size": 2.1, "mean_absolute_difference_in_changes_between_members_as_percent_of_their_mean_size": 3.5}, "LC-ωPBE-D3(BJ) against ωB97M-V": {"on_each_member's_sign": {"agree": 4, "disagree": 0}, "on_each_pair's_order": {"agree": 5, "disagree": 0, "too_close_to_tell": 1}, "mean_difference": 12.1, "mean_absolute_difference_as_percent_of_the_mean_size": 3.7, "mean_absolute_difference_in_changes_between_members_as_percent_of_their_mean_size": 1.3}, "CCSD(T) against ωB97M-V": {"on_each_member's_sign": {"agree": 4, "disagree": 0}, "on_each_pair's_order": {"agree": 5, "disagree": 0, "too_close_to_tell": 1}, "mean_difference": -6.32, "mean_absolute_difference_as_percent_of_the_mean_size": 1.9, "mean_absolute_difference_in_changes_between_members_as_percent_of_their_mean_size": 2.8}, "ωB97M-V in C-PCM against ωB97M-V": {"on_each_member's_sign": {"agree": 4, "disagree": 0}, "on_each_pair's_order": {"agree": 5, "disagree": 0, "too_close_to_tell": 1}, "mean_difference": -2.72, "mean_absolute_difference_as_percent_of_the_mean_size": 0.8, "mean_absolute_difference_in_changes_between_members_as_percent_of_their_mean_size": 0.9}}}]}